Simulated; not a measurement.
{"formula": "ZrAu2Zn2", "space_group": "Cmcm", "property": "electric field gradients and quadrupole couplings", "method": {"name": "r²SCAN", "program": "dft", "known_error": "These runs use's own PAW data, which differ from the ground state's."}, "notes": ["The gradients are for atoms at rest. Vzz is the tensor's principal value of largest size. A coupling is the size of eQVzz/h, for the isotope's tabulated quadrupole moment Q (Stone, IAEA, INDC(NDS)-0833, 2021). A site's number counts its element's sites in the structure's order.", "Spin–orbit coupling is left out, which can move the gradients at and beside Au. In our tests it moved some heavy elements' by next to nothing, and Bi's in Bi₂Se₃ by over half."], "caution": "Some of these results are doubtful; see the notes after them.", "values": {"sites": {"Zr": {"Vzz_1e21_V_per_m2": -2.42, "asymmetry": 0.01, "isotope": "91Zr", "quadrupole_coupling_size_MHz": 10.3, "highest_NQR_line_MHz": 3.09}, "Au1": {"Vzz_1e21_V_per_m2": -5.82, "asymmetry": 0.16, "Vzz_axis": "along c", "isotope": "197Au", "quadrupole_coupling_size_MHz": 77.0, "highest_NQR_line_MHz": 38.7}, "Au2": {"Vzz_1e21_V_per_m2": -9.56, "asymmetry": 0.34, "Vzz_axis": "along b", "isotope": "197Au", "quadrupole_coupling_size_MHz": 126, "highest_NQR_line_MHz": 64.5}, "Zn1": {"Vzz_1e21_V_per_m2": -3.01, "asymmetry": 0.79, "isotope": "67Zn", "quadrupole_coupling_size_MHz": 8.87, "highest_NQR_line_MHz": 2.43}, "Zn2": {"Vzz_1e21_V_per_m2": -2.84, "asymmetry": 0.59, "isotope": "67Zn", "quadrupole_coupling_size_MHz": 8.37, "highest_NQR_line_MHz": 2.37}}}, "structure": {"cell": {"a": 4.372, "b": 17.216, "c": 4.552}, "sites": [["Zr", "4c", 0, 0.1465, 0.25], ["Au", "4c", 0, 0.7478, 0.25], ["Au", "4c", 0, 0.9501, 0.25], ["Zn", "4c", 0, 0.3524, 0.25], ["Zn", "4c", 0, 0.5403, 0.25]], "relaxed_in": "r²SCAN", "starting_structure": "a calculated one from the Alexandria database"}, "ground_state": {"method": "r²SCAN", "program": "dft", "energy_above_hull_meV_per_atom": 39, "magnetic_order": "none"}, "notes_on_the_results": {"notes": ["By Löwdin's projections in the DFT code, Au1's d orbitals hold 9.62 electrons, and dxy + dx²−y² − (dxz + dyz)/2 − dz² is −0.02, with z along the axis of Vzz; Au2's d orbitals hold 9.65 electrons, and dxy + dx²−y² − (dxz + dyz)/2 − dz² is +0.02, with z along the axis of Vzz. These counts move charge from anions to cations, so they compare only between sites with like neighbours, and to about 0.03 electron. A positive imbalance makes Vzz more positive, but uneven p orbitals, which aren't counted, often outweigh it.", "The gradient at Au1 and Au2 is less sure than the known error says. Those of linear gold(I) were 11 to 38% too small, and those of square-planar gold(III) up to 1.9 mm/s off, most of all where the measured one is near zero.", "At Zr, Zn1 and Zn2, a coarser mesh of k-points may change the gradient by up to a quarter, or by 0.04 × 10²¹ V/m² where it is small."]}, "run_times": {"this_property": ["r²SCAN single point with electric field gradients (10 atoms, 2,400 k-points): 1.9 min on 4 vCPUs (Intel Xeon).", "r²SCAN single point with electric field gradients on a coarser k-mesh as a check (10 atoms, 1,050 k-points): 53 s on 4 vCPUs (Intel Xeon).", "r²SCAN single point (10 atoms, 540 k-points): 44 s on 4 vCPUs (AMD EPYC).", "Together these used 14 vCPU-minutes."]}}